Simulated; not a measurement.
{"formula": "LaPd2GaSi", "space_group": "P4/nmm", "property": "Bader charges", "method": {"name": "r²SCAN, with Bader's analysis of the density", "program": "our DFT code", "known_error": "In our tests on over 100 crystals, our DFT code's and VASP's mean charges of an element differed by 0.01 e in the median, and by about 0.3 e at most, in perchlorates, where our DFT code's match a calculation with all the electrons."}, "notes": ["Sites are numbered by element in the order of the structure's list, and are given only where an element's atoms differ by 0.05 e or more.", "A Bader charge is not an oxidation state: in a salt it's usually smaller, and in an alloy it also counts how the atoms share the space.", "Our own script averages the atoms' charges, and gives any maximum of the density on a bond between two like atoms of a non-metal or metalloid to those atoms.", "Electrons between the atoms, as in an electride, count as an atom's unless the density has a maximum there."], "structure": {"origin_choice": 2, "cell": {"a": 4.314, "c": 10.168}, "sites": [["La", "2c", 0.25, 0.25, 0.2485], ["Pd", "2a", 0.75, 0.25, 0], ["Pd", "2c", 0.25, 0.25, 0.639], ["Ga", "2b", 0.75, 0.25, 0.5], ["Si", "2c", 0.25, 0.25, 0.8767]], "relaxed_in": "r²SCAN", "starting_structure": "a calculated one, made by putting other elements into a structure from the Materials Project or the Crystallography Open Database and relaxing it with the learned potential PET-OMat"}, "values": {"mean_charges_e": {"La": 1.61, "Pd": -0.96, "Ga": 0.12, "Si": 0.19}, "charges_of_unlike_sites_e": {"Pd1": -0.8, "Pd2": -1.12}, "mean_basin_volumes_Å3": {"La": 21.1, "Pd": 20.8, "Ga": 16.3, "Si": 15.6}}, "ground_state": {"method": "r²SCAN", "program": "our DFT code", "energy_above_hull_meV_per_atom": 0, "magnetic_order": "none"}, "run_times": {"this_property": ["Our DFT code, r²SCAN single point with Bader charges (10 atoms, 486 k-points): 29 s on 4 vCPUs (AMD EPYC)."]}}